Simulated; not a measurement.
{"material": "amorphous SiO₂/largely crystalline HfO₂ with an oxide layer of 75% Hg and 25% Ta", "family": "dipole layers between amorphous silica and largely crystalline hafnia", "design": {"dopant": "Hg", "codopant": "Ta", "share": 25}, "added_cations_1e14_per_cm2": {"Hg": 5.44, "Ta": 1.81}, "method": "Learned potentials made this structure. NEP89 quenched the two films, and PET-MAD relaxed them, and then, with every mass set to 25 u, melted the middle of the stack at 5000 K, held it at 3200 K for 4.5 ps, cooled it to 1400 K in 9 ps and then to 100 K, and relaxed it. r²SCAN at 500 eV (PAW, Γ point, dipole correction) then relaxed it for up to 12 steps, towards 0.12 eV/Å. Atoms tagged 0 stayed where the potentials put them, and those tagged 2 moved as one body. The undoped stacks' and crystalline oxides' values were calculated beforehand in the DFT code, with the same PAW files. A threshold shift is the vacuum step of a blank, which is the same stack with a layer of HfO₂, less this stack's.", "check_against_measurements": "This method missed its check: for six elements, differences between mean shifts were 0.32 V off, where 0.25 was allowed and predicting no change gives 0.44. That supports a large change's direction, and not its size. The other quantities are unchecked. No measured shift was compared for Hg.", "limits": "There is no silicon channel, gate metal or fixed charge, and the layer was put at the interface by hand. The potentials have no explicit long-range electrostatics. PET-MAD's energies favour large dipoles more than r²SCAN's do, so it probably exaggerates differences between layers. The slab's free faces can set its gap. The melt's height is fixed by an assumed volume for each oxide, which the added thickness mostly repeats.", "note": "This is one small glass. Its step scatters from glass to glass by 0.6 to 1.2 V, depending on the layer, so only the mean of many is a prediction. A state's shares are as the DFT code divides it among the atoms, and another division would give other shares.", "zero_of_the_shifts": "The blank only adds HfO₂ to HfO₂, which should shift nothing, yet its vacuum step lies 0.26 ± 0.05 V from that of the stack with no layer, for an unknown cause. So the zero of these shifts is unsure by about that much, and those from the blank were mostly more negative than the measured ones.", "r2SCAN": {"vacuum_step_hafnia_less_silica_eV": -0.008, "slab_gap_eV": 1.73, "highest_filled_state_shares": {"O": 0.95, "Si": 0.0, "Hf": 0.05, "Hg": 0.0, "Ta": 0.0}, "lowest_empty_state_shares": {"O": 0.4, "Si": 0.01, "Hf": 0.01, "Hg": 0.56, "Ta": 0.01}, "threshold_shift_V": -1.615, "largest_force_left_eV_per_angstrom": 1.383, "dopants": {"Hg": {"effective_coordination_number": 1.93, "oxygen_bond_angstrom": 2.125, "share_of_its_oxygens_on_Si": 0.1, "share_of_its_oxygens_on_Hf": 0.8}, "Ta": {"effective_coordination_number": 4.58, "oxygen_bond_angstrom": 1.924, "share_of_its_oxygens_on_Si": 0.0, "share_of_its_oxygens_on_Hf": 0.89}}, "Si_O_Si_bridges": 47, "oxygens_on_one_Si": 2, "O_O_bonds": 1}, "structure_from_the_learned_potentials": {"cell_angstrom": [10.5, 10.5, 29.0], "elements": "O Si O Si O O O Si Si Si Si O O O O O O O Si O O O O O O O O Si Si O O O Si Si Si Si O O O O O Si O Si Si O O Si O O O Si Si Si O O Si O O O O O O O O O O Si Si O O Si O O O O Hf O Hf O Hf O O O O O O O Hf O O O O Hf O Hf Hf Hf Hf Hf O O O O O O O O Hf Hf O O O O O O O O Hf Hf O O Hf O Hf O O Hf O Hf O Hf O O Hf O Hf O Hf Hf O Hf O O O O Hg Hg Ta Hg Hg Hg O O O O O Hg O O O O Ta", "tags": "1110001101110111100011001101110100101100111100011110000000010000010000011221121111111212211212212211222212111121112221121222222221121121221211221111111111111111111", "positions_angstrom": [[8.291, 5.152, 11.983], [3.556, 1.856, 11.974], [6.586, 2.324, 9.854], [8.991, 2.382, 6.225], [5.299, 9.043, 7.124], [9.316, 6.219, 5.139], [2.605, 0.635, 12.532], [8.948, 0.732, 11.386], [4.609, 7.704, 7.707], [1.84, 5.591, 10.857], [6.438, 2.296, 11.476], [1.798, 10.456, 10.149], [9.418, 9.768, 7.487], [0.007, 1.062, 11.816], [7.144, 5.244, 9.601], [3.296, 6.054, 11.442], [4.406, 5.138, 9.346], [3.86, 3.095, 8.012], [1.38, 1.75, 6.584], [6.755, 5.609, 5.132], [5.148, 1.48, 12.034], [4.54, 7.66, 9.359], [10.026, 8.776, 5.138], [5.055, 3.831, 5.873], [6.129, 3.856, 11.802], [8.822, 1.023, 9.77], [8.08, 2.36, 7.579], [4.516, 6.379, 10.384], [9.68, 5.664, 11.349], [9.716, 7.221, 11.806], [10.437, 7.407, 7.337], [7.842, 1.749, 12.09], [5.292, 5.45, 5.805], [2.692, 6.386, 6.156], [2.696, 0.966, 9.28], [8.342, 5.941, 8.765], [5.814, 6.39, 11.383], [9.622, 5.573, 9.715], [0.071, 2.704, 6.498], [8.96, 0.892, 5.521], [1.973, 4.488, 9.675], [1.323, 0.116, 11.694], [1.342, 7.051, 10.35], [0.318, 8.121, 11.014], [9.948, 10.167, 5.988], [8.339, 5.241, 7.324], [8.464, 3.611, 5.306], [7.573, 1.499, 8.861], [8.639, 9.714, 11.709], [0.986, 9.084, 12.114], [10.288, 1.819, 17.967], [4.161, 2.634, 6.49], [5.199, 0.071, 7.639], [8.218, 5.172, 5.705], [0.951, 0.298, 5.986], [2.693, 2.35, 5.819], [10.4, 7.28, 5.706], [2.547, 5.174, 7.249], [3.906, 0.121, 8.618], [10.241, 8.844, 9.709], [8.208, 7.57, 8.606], [5.4, 6.366, 7.172], [3.919, 6.022, 5.122], [6.625, 0.3, 8.347], [1.715, 1.569, 8.148], [3.223, 2.049, 10.381], [4.995, 1.237, 6.513], [9.597, 8.398, 8.336], [3.162, 4.442, 8.577], [3.12, 7.67, 7.05], [1.366, 6.71, 5.304], [6.858, 5.147, 11.194], [1.655, 2.698, 16.553], [1.761, 9.878, 23.874], [1.762, 6.381, 23.878], [3.0, 7.818, 19.149], [4.881, 4.44, 19.135], [1.759, 2.878, 23.874], [6.977, 9.784, 17.757], [0.283, 6.478, 20.253], [4.6, 1.26, 19.575], [5.412, 6.197, 20.089], [4.888, 2.563, 18.0], [5.457, 2.96, 20.318], [5.187, 8.499, 17.654], [4.166, 4.631, 21.865], [0.619, 5.033, 11.814], [9.416, 4.636, 21.863], [2.912, 8.129, 23.45], [7.176, 8.478, 19.389], [2.772, 2.019, 19.629], [9.419, 8.128, 21.865], [10.467, 7.71, 18.022], [2.908, 1.129, 23.447], [6.687, 1.131, 22.061], [2.291, 3.368, 14.663], [0.326, 9.879, 22.345], [5.577, 6.38, 22.349], [1.564, 6.444, 18.566], [10.013, 9.075, 16.505], [9.413, 1.135, 21.862], [1.441, 4.631, 22.06], [9.452, 9.883, 23.813], [9.45, 2.883, 23.814], [8.369, 6.218, 19.253], [9.454, 6.38, 23.82], [10.058, 7.98, 14.812], [7.925, 8.288, 16.58], [4.95, 8.089, 19.653], [9.423, 4.645, 19.745], [6.691, 4.632, 22.059], [2.448, 7.057, 16.812], [0.206, 2.905, 20.219], [5.196, 9.944, 20.298], [4.162, 1.13, 21.864], [7.013, 6.38, 23.877], [4.203, 9.881, 23.822], [6.071, 4.72, 17.479], [6.183, 2.632, 16.472], [8.158, 1.131, 23.446], [6.372, 0.67, 16.405], [4.203, 6.378, 23.818], [8.162, 8.13, 23.448], [1.446, 8.13, 22.058], [2.909, 4.628, 23.448], [7.01, 2.882, 23.875], [6.693, 8.129, 22.06], [5.573, 2.882, 22.348], [7.012, 9.879, 23.875], [8.988, 1.32, 19.534], [0.318, 2.954, 14.472], [5.574, 9.879, 22.349], [8.239, 3.149, 19.382], [9.014, 9.952, 18.172], [0.323, 2.881, 22.345], [2.9, 4.745, 18.762], [8.16, 4.631, 23.448], [1.437, 1.13, 22.058], [1.51, 3.064, 18.554], [0.325, 6.381, 22.349], [7.078, 0.836, 19.084], [9.154, 8.048, 19.611], [4.168, 8.136, 21.867], [4.2, 2.88, 23.817], [0.325, 4.762, 18.23], [4.338, 2.914, 15.416], [5.003, 5.811, 14.458], [1.053, 6.679, 14.644], [10.018, 2.152, 16.01], [7.104, 6.446, 17.066], [1.687, 10.223, 19.285], [5.737, 8.488, 14.505], [3.492, 10.386, 18.248], [5.477, 3.466, 14.666], [3.844, 9.114, 15.287], [9.733, 0.402, 15.538], [2.483, 5.279, 14.593], [8.115, 8.697, 13.494], [3.119, 3.105, 12.86], [10.42, 9.897, 20.239], [8.303, 2.867, 16.148], [1.456, 9.574, 16.741], [3.206, 8.814, 16.96]]}, "structure_after_r2SCAN": {"cell_angstrom": [10.5, 10.5, 29.0], "elements": "O Si O Si O O O Si Si Si Si O O O O O O O Si O O O O O O O O Si Si O O O Si Si Si Si O O O O O Si O Si Si O O Si O O O Si Si Si O O Si O O O O O O O O O O Si Si O O Si O O O O Hf O Hf O Hf O O O O O O O Hf O O O O Hf O Hf Hf Hf Hf Hf O O O O O O O O Hf Hf O O O O O O O O Hf Hf O O Hf O Hf O O Hf O Hf O Hf O O Hf O Hf O Hf Hf O Hf O O O O Hg Hg Ta Hg Hg Hg O O O O O Hg O O O O Ta", "tags": "1110001101110111100011001101110100101100111100011110000000010000010000011221121111111212211212212211222212111121112221121222222221121121221211221111111111111111111", "positions_angstrom": [[8.27, 5.217, 11.987], [3.513, 2.011, 12.013], [6.543, 2.332, 9.835], [8.991, 2.382, 6.225], [5.299, 9.043, 7.124], [9.316, 6.219, 5.139], [2.496, 0.839, 12.567], [8.84, 0.776, 11.435], [4.609, 7.704, 7.707], [1.832, 5.627, 10.812], [6.372, 2.352, 11.454], [1.792, 10.531, 10.168], [9.418, 9.768, 7.487], [-0.099, 1.035, 11.842], [7.132, 5.251, 9.584], [3.286, 6.094, 11.391], [4.414, 5.146, 9.328], [3.86, 3.095, 8.012], [1.38, 1.75, 6.584], [6.755, 5.609, 5.132], [5.099, 1.542, 12.066], [4.539, 7.681, 9.351], [10.026, 8.776, 5.138], [5.055, 3.831, 5.873], [6.084, 3.912, 11.743], [8.741, 0.969, 9.816], [8.08, 2.36, 7.579], [4.511, 6.393, 10.356], [9.679, 5.718, 11.375], [9.767, 7.271, 11.833], [10.437, 7.407, 7.337], [7.788, 1.862, 12.089], [5.292, 5.45, 5.805], [2.692, 6.386, 6.156], [2.718, 1.008, 9.287], [8.342, 5.941, 8.765], [5.816, 6.435, 11.35], [9.609, 5.61, 9.736], [0.071, 2.704, 6.498], [8.96, 0.892, 5.521], [1.97, 4.492, 9.663], [1.289, 0.199, 11.696], [1.362, 7.088, 10.269], [0.356, 8.128, 10.992], [9.948, 10.167, 5.988], [8.339, 5.241, 7.324], [8.464, 3.611, 5.306], [7.547, 1.506, 8.861], [8.388, 9.809, 11.918], [1.016, 9.135, 12.066], [10.617, 3.143, 17.884], [4.161, 2.634, 6.49], [5.199, 0.071, 7.639], [8.218, 5.172, 5.705], [0.951, 0.298, 5.986], [2.693, 2.35, 5.819], [10.4, 7.28, 5.706], [2.547, 5.174, 7.249], [3.906, 0.121, 8.618], [10.185, 8.876, 9.739], [8.208, 7.57, 8.606], [5.4, 6.366, 7.172], [3.919, 6.022, 5.122], [6.625, 0.3, 8.347], [1.715, 1.569, 8.148], [3.224, 2.105, 10.389], [4.995, 1.237, 6.513], [9.597, 8.398, 8.336], [3.162, 4.442, 8.577], [3.12, 7.67, 7.05], [1.366, 6.71, 5.304], [6.858, 5.186, 11.174], [1.987, 3.906, 16.422], [2.134, 11.326, 23.734], [2.135, 7.828, 23.738], [3.42, 9.193, 18.968], [5.26, 5.848, 19.0], [2.132, 4.326, 23.734], [7.39, 11.165, 17.573], [0.672, 7.882, 20.098], [4.932, 2.67, 19.497], [5.782, 7.608, 19.925], [5.258, 3.91, 17.882], [5.829, 4.379, 20.174], [5.574, 9.917, 17.492], [4.539, 6.079, 21.725], [0.63, 5.081, 11.775], [9.789, 6.084, 21.723], [3.285, 9.577, 23.31], [7.545, 9.82, 19.173], [3.112, 3.417, 19.483], [9.792, 9.576, 21.725], [10.929, 9.078, 17.903], [3.282, 2.577, 23.307], [7.06, 2.579, 21.921], [2.606, 4.261, 14.504], [0.699, 11.326, 22.205], [5.95, 7.828, 22.209], [1.993, 7.82, 18.43], [10.584, 10.383, 16.378], [9.786, 2.583, 21.722], [1.814, 6.079, 21.92], [9.825, 11.33, 23.673], [9.823, 4.331, 23.674], [8.801, 7.624, 18.948], [9.827, 7.828, 23.68], [10.664, 9.085, 14.876], [8.211, 9.623, 16.07], [5.358, 9.518, 19.523], [9.833, 6.091, 19.614], [7.064, 6.08, 21.919], [2.845, 8.503, 16.611], [0.6, 4.356, 20.062], [5.67, 11.381, 20.141], [4.535, 2.578, 21.724], [7.386, 7.828, 23.737], [4.576, 11.329, 23.682], [6.407, 6.07, 17.292], [6.52, 3.889, 16.364], [8.531, 2.579, 23.306], [6.731, 1.979, 16.215], [4.576, 7.826, 23.678], [8.535, 9.577, 23.309], [1.819, 9.578, 21.918], [3.282, 6.076, 23.308], [7.383, 4.33, 23.736], [7.066, 9.577, 21.92], [5.946, 4.329, 22.208], [7.385, 11.327, 23.735], [9.37, 2.796, 19.494], [0.591, 4.096, 14.366], [5.947, 11.327, 22.209], [8.603, 4.587, 19.396], [9.392, 11.064, 17.945], [0.696, 4.329, 22.205], [3.284, 6.116, 18.595], [8.533, 6.079, 23.308], [1.81, 2.578, 21.918], [1.873, 4.454, 18.404], [0.698, 7.829, 22.209], [7.562, 2.232, 18.826], [9.556, 9.464, 19.458], [4.541, 9.584, 21.727], [4.573, 4.328, 23.677], [0.719, 6.157, 18.061], [4.697, 4.1, 15.286], [5.527, 6.7, 14.136], [1.477, 7.596, 14.612], [10.304, 3.398, 15.939], [7.424, 7.821, 16.965], [2.072, 11.616, 19.247], [5.369, 9.225, 14.233], [3.87, 11.736, 18.21], [5.806, 4.572, 14.416], [4.213, 10.781, 15.195], [9.994, 1.651, 15.466], [2.849, 6.162, 14.306], [8.323, 9.713, 14.018], [3.207, 3.359, 12.82], [10.737, 11.35, 20.083], [8.626, 4.178, 16.062], [1.887, 11.09, 16.639], [3.615, 10.254, 16.866]]}, "run_times": ["melt and quench of 2 cells with the learned potential PET-MAD, 64 runs (163 atoms): 2,090 to 4,747 s each on 4 vCPUs (AMD EPYC, Intel Xeon).", "r²SCAN relaxation, 121 runs (163 atoms): 178 to 1,068 s each on 16 vCPUs (AMD EPYC, Intel Xeon).", "HSE06 single point, 3 runs (163 atoms): 569 to 988 s each on 16 vCPUs (AMD EPYC, Intel Xeon)."]}